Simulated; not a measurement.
{"formula": "Ba2ZnIn4Ge3", "space_group": "P-4m2", "property": "relaxed structure and formation energy", "method": {"name": "r²SCAN", "program": "dft", "known_error": "On alloys and other crystals with few anions or none in our tests, it missed measured formation enthalpies by 0.05 eV per atom and volumes by 1.5% on average. Its competing phases and elements may have used any of our builds. Put on one zero, their energies agreed within 0.13 meV per atom in nine of ten, but about one magnetic run in fifty ended in another state."}, "notes": ["A learned potential took the relaxation's first steps, and DFT finished it. No distortion of lower symmetry was looked for, except any that an order of spins or orbitals brings, so the crystal may be unstable against one.", "The hull is built from a list of measured and predicted phases of these elements, in the same method. Most of those were relaxed by a learned potential and then loosely by DFT, which in a few left the potential's cell as it was.", "The states at the Fermi level are averaged over about 0.1 eV.", "A label such as In1 counts that element's sites, in the structure's order.", "Our list of phases has no other structure of this formula, so none was compared."], "structure": {"cell": {"a": 4.968, "c": 10.837}, "sites": [["Ba", "2g", 0, 0.5, 0.2357], ["Zn", "1a", 0, 0, 0], ["In", "1c", 0.5, 0.5, 0.5], ["In", "1d", 0, 0, 0.5], ["In", "2g", 0, 0.5, 0.8803], ["Ge", "1b", 0.5, 0.5, 0], ["Ge", "2g", 0, 0.5, 0.6276]], "relaxed_in": "r²SCAN", "before_relaxation": {"source": "a calculated one from the Alexandria database", "space_group": "P-4m2", "cell": {"a": 5.011, "c": 11.005}, "sites": [["Ba", "2g", 0, 0.5, 0.2363], ["Zn", "1a", 0, 0, 0], ["In", "1c", 0.5, 0.5, 0.5], ["In", "1d", 0, 0, 0.5], ["In", "2g", 0, 0.5, 0.8805], ["Ge", "1b", 0.5, 0.5, 0], ["Ge", "2g", 0, 0.5, 0.6295]]}}, "values": {"formation_energy_eV_per_atom": -0.387, "energy_above_hull_meV_per_atom": 76, "cohesive_energy_eV_per_atom": 3.06, "band_gap_eV": 0.0, "states_at_fermi_level_per_eV_per_atom": 0.29, "unenhanced_sommerfeld_coefficient_mJ_per_K2_per_mol_of_atoms": 0.69, "density_g_per_cm3": 6.32, "volume_Å3_per_atom": 26.74, "magnetic_order": "none", "dimensions_of_bonding": 3, "is_polar": false, "nearest_neighbours_Å": {"In–Ge": 2.74, "Zn–In": 2.8, "Ba–Zn": 3.56}, "neighbours": {"Ba": "2 Zn at 3.56 Å, 6 Ge (2 at 3.56 and 4 at 3.81 Å) and 9 In (4 at 3.73, 4 at 3.79 and 1 at 3.85 Å) [1 more Ge at 4.25 Å]", "Zn": "4 In at 2.80 Å, 4 Ge at 3.51 Å and 4 Ba at 3.56 Å", "In1 and In2": "4 Ge at 2.84 Å, 4 In at 3.51 Å and 4 Ba at 3.79 Å", "In3": "3 Ge (1 at 2.74 and 2 at 2.80 Å), 2 Zn at 2.80 Å and 5 Ba (4 at 3.73 and 1 at 3.85 Å)", "Ge1": "4 In at 2.80 Å, 4 Zn at 3.51 Å and 4 Ba at 3.56 Å", "Ge2": "5 In (1 at 2.74 and 4 at 2.84 Å) and 4 Ba at 3.81 Å [1 more Ba at 4.25 Å]"}, "lowest_mixture_of_other_formulas": [{"formula": "BaIn4", "space_group": "I4/mmm", "share_of_atoms": 0.5, "formation_energy_eV_per_atom": -0.513, "structure_is_from": "the Materials Project"}, {"formula": "BaZn2Ge2", "space_group": "I4/mmm", "share_of_atoms": 0.25, "formation_energy_eV_per_atom": -0.446, "structure_is_from": "the Materials Project"}, {"formula": "BaGe2", "space_group": "Pnma", "share_of_atoms": 0.15, "formation_energy_eV_per_atom": -0.631, "structure_is_from": "the Materials Project"}, {"formula": "Ge", "share_of_atoms": 0.1}], "energy_above_that_mixture_meV_per_atom": 76}, "notes_on_the_results": {"notes": ["The formation energy is relative to bcc Ba, hcp Zn, tetragonal In and diamond Ge.", "By learned potentials' estimate, a mixture with Ba₄Zn₃Ge₂₀ (structure by analogy, space group Ama2), which is large and not calculated here, lies about 4 meV per atom below the lowest calculated mixture of competing phases. That is too little for an estimate to count, so the energy above the hull may be too low. The estimate rests on a structure that a learned potential relaxed, and DFT didn't.", "No moments survive from a start with parallel spins.", "Its electrons could fill whole bands, but these overlap the next by at least 1.40 eV."]}, "run_times": {"relaxation_and_ground_state": ["The learned potential PET-MAD, first guess at the structure, which DFT may not use (10 atoms): 11 s on 4 vCPUs (Intel Xeon).", "r²SCAN single point, 4 runs (10 atoms): from 11 s (128 k-points, light settings) to 56 s (384 k-points) on 4 vCPUs (Intel Xeon), summing to 1.7 min.", "r²SCAN relaxation (10 atoms, 144 k-points, 5 steps): 21 s on 16 vCPUs (Intel Xeon).", "r²SCAN single point with band energies (10 atoms, 192 k-points, bands at 104 k-points): 34 s on 16 vCPUs (Intel Xeon).", "Together these used 22 vCPU-minutes."]}}